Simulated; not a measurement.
{"formula": "CsCdAsSe3", "space_group": "P2_1/c", "property": "point defect", "of": {"defect": "Li on Cd's site"}, "method": {"name": "HSE06 supercell at one k-point, with the atoms held where r²SCAN+rVV10 left them after a search in PBEsol, and corrected for its size", "program": "VASP 6.6.1, with our DFT code for the band gap and the permittivities, and pydefect 0.10.1 for the correction", "known_error": "Only two deep acceptors' levels were checked, which were 0.06 and 0.13 eV deeper than measured; it binds localised holes less deeply than our study in r²SCAN, by up to 2 eV in the widest gaps."}, "notes": ["Charges from +1 to −1 were calculated, in a supercell of 48 atoms whose images lie 12.5 Å apart. There, at one mean-value k-point, away from Γ, VASP relaxed nine defect structures with PBEsol, and then, with r²SCAN+rVV10, the best at each charge that the defect held. A relaxation stops, often at its first step in the second functional, once it is predicted to gain under 4 meV more in the first or 8 meV in the second, and that gain is counted. One that runs out of steps may have up to 50 meV left. The size correction (after Kumagai and Oba) uses a static permittivity of 6.5 to 10.5 by axis.", "Only the nearest neighbours are listed, so longer bonds may be left out.", "The remaining notes are on the crystal's structure and ground state.", "The gap in r²SCAN+rVV10 is typically 20 to 30% too narrow, by our tests."], "caution": "Some of these results are doubtful; see the notes after them.", "values": {"host_band_gap_eV": 2.83, "stable_charges": [0, -1], "further_charges_may_be_stable": true, "transition_levels": [{"charges": "0/-1", "above_valence_band_eV": 0.32, "below_conduction_band_eV": 2.51}]}, "structure": {"cell": {"a": 10.377, "b": 6.886, "c": 14.674, "beta": 132.18}, "sites": [["Cs", "4e", 0.1169, 0.207, 0.1818], ["Cd", "4e", 0.4818, 0.1714, 0.1425], ["As", "4e", 0.4027, 0.6441, 0.0321], ["Se", "4e", 0.2085, 0.1148, 0.4719], ["Se", "4e", 0.2535, 0.6848, 0.3446], ["Se", "4e", 0.3387, 0.6533, 0.6341]], "relaxed_in": "r²SCAN+rVV10", "starting_structure": "a measured one from the Crystallography Open Database"}, "ground_state": {"method": "r²SCAN+rVV10", "program": "our DFT code", "energy_above_hull_meV_per_atom": 0, "magnetic_order": "none"}, "notes_on_the_results": {"notes": ["VASP then ran HSE06 on three of the defect's structures and on the perfect cell, with the atoms held. Those are the states that were stable in r²SCAN or might become so, and the hybrid hasn't tested any other charge. The valence-band top is the perfect cell's highest level, moved by r²SCAN's step from its k-point to the true top, and the gap of 2.8 eV is HSE06's by our DFT code.", "As the Fermi level rises through the gap, the defect's charge goes from 0 to −1. (0/−1) lies 0.32 eV above the valence-band top and 2.51 eV below the conduction-band bottom. No positive state was found to be stable in the gap (but no starting structure put a second hole into the first one's distortion).", "Counting from the valence-band top, the study from r²SCAN+rVV10's energies, in the same gap, has (0/−1) at 0.59 eV. That study's energy at a charge of 0 isn't plain r²SCAN's, whose self-interaction tends to spread a carrier. The trapped hole's energy is taken from its orbital, as calculated in the same structure without that carrier.", "At a charge of −1, it has 4 Se at 2.56 to 2.67 Å, where Cd had 4 Se at 2.63 to 2.73 Å. At a charge of 0, with one unpaired electron and 69% of the atoms' spin on three Se, it has 4 Se at 2.51 to 2.89 Å, where Cd had 4 Se at 2.63 to 2.73 Å.", "With self-interaction taken out, the study in r²SCAN traps a hole 0.59 eV from the valence-band top, at a charge of 0. Methods can differ by half an eV or more on such a carrier, even on one structure.", "At a charge of +1, r²SCAN+rVV10's own state would be stable. It is left out, since this method can't put a further hole's energy on the same footing as the trapped first one's, so the defect may well turn positive.", "These further numbers aren't settled. Another state at a charge of 0 isn't counted, since a carrier has a wide orbital, which in so small a cell gains too much by exchange with itself. If it is counted, then by HSE06's own states, at 0 and −1, (0/−1) lies 0.40 eV above the valence-band top. The energy of so spread a hole depends on the cell. At its one k-point, the perfect crystal's highest filled level lies 0.02 eV below the valence-band top, and the hole gains up to 0.08 eV by exchange with itself.", "HSE06 often makes so wide a gap too narrow, by a few tenths of an eV or, in the widest, by over 2 eV, so levels may lie further from one edge or both than is given, and one just inside the true gap may be missed."]}, "run_times": {"this_property": ["Our DFT code, r²SCAN single point (24 atoms, 18 k-points): 27 s on 4 vCPUs (AMD EPYC).", "Our DFT code, r²SCAN single point (24 atoms, 54 k-points): 19 s on 16 vCPUs (AMD EPYC).", "Our DFT code, r²SCAN single point with band energies, 4 runs (24 atoms): from 15 s (45 k-points, bands at 4 k-points) to 35 s (18 k-points, bands at 58 k-points) on 16 vCPUs, summing to 1.7 min.", "Our DFT code, HSE06 single point with band energies (24 atoms, 18 k-points, bands at 3 k-points): 6.3 min on 32 vCPUs (Intel Xeon).", "Our DFT code, r²SCAN DFPT Γ-point phonons, permittivity and Born charges with their ground state (24 atoms, 24 k-points, further k-points of its own for the field's response): 8.0 min on 16 vCPUs (Intel Xeon).", "pydefect, finite-size charge corrections, 19 runs: 2 to 3 s each on 4 vCPUs (AMD EPYC), summing to 39 s.", "Its runs, timed or not, include those on the perfect crystal, and the semilocal search for the defect's structures."]}}